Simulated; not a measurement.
{"formula": "Fe2Co5Si", "space_group": "Pbam", "property": "electric field gradients and quadrupole couplings", "method": {"name": "r²SCAN", "program": "dft", "known_error": "In our tests on 74 crystals, none a known magnet or with a U, 83 quadrupole couplings lay typically 10% from the measured ones, but small ones can be far off, and in four salts with nearly degenerate d orbitals Fe's Mössbauer splittings were mostly 1.6 to 3 times too large."}, "notes": ["The gradients are for atoms at rest. Vzz is the tensor's principal value of largest size. A coupling is the size of eQVzz/h, for the isotope's tabulated quadrupole moment Q (Stone, IAEA, INDC(NDS)-0833, 2021). A site's number counts its element's sites in the structure's order.", "The gradients are those of the magnetic state, whose order, uneven filling of the orbitals or slight distortion can give a site a gradient or an asymmetry that the structure's symmetry forbids. Where it makes a site's atoms differ, the largest is given. An NQR line leaves out the hyperfine field of that order, which would split it.", "The remaining notes are on the crystal's structure and ground state.", "r²SCAN puts the magnetic metals Cr, Fe and Co too low in energy beside many of their compounds, so one that has been made can seem unstable, most of all where that element is among its competing phases.", "r²SCAN can give a metal moments that are too large, or that the real one lacks, and can choose the wrong order."], "caution": "Some of these results are doubtful; see the notes after them.", "values": {"sites": {"Fe": {"Vzz_1e21_V_per_m2": -2.09, "asymmetry": 0.34}, "Co1": {"Vzz_1e21_V_per_m2": 4.24, "asymmetry": 0.42, "Vzz_axis": "at 39° to its shortest bond (to Si)", "isotope": "59Co", "quadrupole_coupling_size_MHz": 43.1, "highest_NQR_line_MHz": 9.06}, "Co2": {"Vzz_1e21_V_per_m2": 1.48, "asymmetry": 0.22, "Vzz_axis": "at 61° to its shortest bond (to Si)", "isotope": "59Co", "quadrupole_coupling_size_MHz": 15.0, "highest_NQR_line_MHz": 3.2}, "Co3": {"Vzz_1e21_V_per_m2": -2.87, "asymmetry": 0.33, "Vzz_axis": "along c", "isotope": "59Co", "quadrupole_coupling_size_MHz": 29.2, "highest_NQR_line_MHz": 6.18}, "Si": {"Vzz_1e21_V_per_m2": -1.02, "asymmetry": 0.48}}}, "structure": {"cell": {"a": 4.817, "b": 9.442, "c": 3.862}, "sites": [["Fe", "4g", 0.1679, 0.1293, 0], ["Co", "2b", 0, 0, 0.5], ["Co", "4g", 0.173, 0.3859, 0], ["Co", "4h", 0.1292, 0.7459, 0.5], ["Si", "2d", 0, 0.5, 0.5]], "relaxed_in": "r²SCAN", "starting_structure": "a calculated one from the Alexandria database"}, "ground_state": {"method": "r²SCAN", "program": "dft", "energy_above_hull_meV_per_atom": 91, "magnetic_order": "ferromagnetic"}, "notes_on_the_results": {"notes": ["By Löwdin's projections, Co1's d orbitals hold 7.87 electrons, and dxy + dx²−y² − (dxz + dyz)/2 − dz² is +0.10, with z along the axis of Vzz; Co2's d orbitals hold 7.90 electrons, and dxy + dx²−y² − (dxz + dyz)/2 − dz² is +0.06, with z along the axis of Vzz; Co3's d orbitals hold 7.80 electrons, and dxy + dx²−y² − (dxz + dyz)/2 − dz² is −0.07, with z along the axis of Vzz. These counts move charge from anions to cations, so they compare only between sites with like neighbours, and to about 0.03 electron. A positive imbalance makes Vzz more positive, but uneven p orbitals, which aren't counted, often outweigh it.", "At Fe and Si, a coarser mesh of k-points may change the gradient by up to a quarter, or by 0.04 × 10²¹ V/m² where it is small."]}, "run_times": {"this_property": ["r²SCAN single point with electric field gradients, 2 runs (16 atoms, spin-polarised): 57 s (504 k-points) and 2.0 min (1,080 k-points) on 16 vCPUs (AMD EPYC).", "r²SCAN single point (16 atoms, 504 k-points, spin-polarised): 75 s on 16 vCPUs (AMD EPYC).", "Together these used 67 vCPU-minutes."]}}